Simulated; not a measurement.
{"material": "amorphous Nb₂O₅ on Ga₂AsP", "family": "amorphous insulators on silicon, germanium and other cubic channels", "design": {"channel": "Ga2AsP", "host": "Nb", "guest": null, "share": 0.5, "nitrogen": 0}, "what": "one periodic stack of amorphous Nb₂O₅ and Ga₂AsP(001), with two interfaces", "formula": "Ga48Nb34As20O97P20", "method": "A stack is periodic, with two abrupt interfaces on Ga₂AsP(001), and has no native oxide, interlayer, hydrogen or fixed charge. Both of the channel's faces end in Ga. The insulator has just enough extra anions to take the electrons of the faces' cut bonds. The channel is an unstrained, ordered cell of eight atoms, and not a random alloy. The insulator was melted and quenched between the faces by the learned potential PET-MAD, with every mass set to 25 u, under restraints that keep the channel whole, its back bonds free of anions, the anions apart and the film unpolarised. Then r²SCAN relaxed it for up to about eight steps at one k-point, with the channel's inner planes held, and lined up the two sides by the potentials at their atoms. The insulator's edges are medians over 6 cells of the glass alone, which PET-MAD quenched and r²SCAN relaxed. They are from PBE0 with 1/ε∞ of exact exchange, in one snapshot of PET-MAD's zero-point and 300 K vibrations. The channel's edges are HSE06's at r²SCAN's lattice, with the valence edge raised as spin–orbit coupling raises r²SCAN's. The code is our DFT code, but for the channel's lattice and spin–orbit shift and the glass's ε∞, which are VASP's.", "check_against_measurements": {"summary": "This method failed its check, against internal photoemission from one group on 12 channels and photoemission from seven groups on silicon. Between channels, a change in the insulator's conduction edge over the channel's valence edge was 0.68 eV off (root mean square), where 0.5 was allowed and predicting no change gives 0.70. A change of insulator was 0.69 eV off for electrons, against 0.64, and 0.87 for holes, against 0.92. Without silica, both were about twice as far off as predicting no change. Against internal photoemission, the conduction edges of insulators other than silica lay 0.5 eV too low on silicon, on average, and 0.5 eV too high on germanium. Barriers for holes were 0.7 eV too high on average, and Al₂O₃'s and HfO₂'s on silicon 0.9 to 2.3 eV too high. Nine of the alloy channels weren't compared, SiGe among them. The channel's gap, which the barrier for electrons subtracts, is unchecked, as are the density, the permittivity and the bonds.", "properties": {}}, "caveats": ["The potential feels no long-range field, and it sets where the ions near the interface end up, and so the interface's dipole. Melting eight pairs again in r²SCAN moved their mean barriers by up to 0.7 eV, and the standard errors leave that out.", "A stack has a gap if r²SCAN gives it over 0.3 eV at its one k-point. The others are averaged in, and the mean is unsound if they are the majority.", "By our own rule, a cell is partly crystallised if its cations' strongest Bragg peak is over half a perfect crystal's. Glassy ones have 0.15 to 0.4 of it, and some lie between.", "The hybrid's gaps of these glasses can miss those of real films by about 2 eV either way. Silica's is 9.9 eV against a measured 8.9 (Afanas'ev and Stesmans, 2000)."], "this_stack": {"electron_barrier_ev": -0.605, "hole_barrier_ev": 4.059, "r2scan_gap_at_one_k_point_ev": 0.041}, "mean_of_all_stacks": {"electron_barrier_ev": 0.111, "hole_barrier_ev": 3.342, "percent_with_a_gap": 90.0}, "partly_crystallised": false, "strongest_bragg_peak_of_the_cations": 0.262, "mean_atom_of_the_channel_faces": {"bonds_to_insulator_anions": 1.938, "bonds_to_insulator_cations": 0.0, "bonds_along_the_face": 0.0, "share_with_under_four_bonds": 0.062}, "largest_force_left_ev_angstrom": 0.637, "quench_ps": 13.8, "structure_from_learned_potential": {"lattice_angstrom": [[11.115, 0.0, 0.0], [0.0, 11.115, 0.0], [0.0, 0.0, 38.512]], "sites_fractional": [["Ga", 0.9905, 0.9985, 0.3608], ["Ga", 0.2011, 0.1948, 0.3536], ["Ga", 0.0292, 0.5191, 0.3631], ["Ga", 0.2146, 0.7394, 0.3574], ["Ga", 0.5609, 0.0088, 0.3685], ["Ga", 0.7095, 0.2607, 0.3648], ["Ga", 0.4878, 0.5167, 0.3605], ["Ga", 0.8047, 0.7707, 0.3671], ["P", 0.1224, 0.3698, 0.3264], ["As", 0.3835, 0.107, 0.3301], ["P", 0.1145, 0.8789, 0.3225], ["As", 0.3606, 0.628, 0.3218], ["P", 0.6093, 0.3863, 0.3252], ["As", 0.862, 0.1401, 0.3285], ["P", 0.6441, 0.8697, 0.3281], ["As", 0.8829, 0.6228, 0.3254], ["Ga", 0.9966, 0.248, 0.2901], ["Ga", 0.2479, 0.9976, 0.2897], ["Ga", 0.0024, 0.7482, 0.2878], ["Ga", 0.2418, 0.4936, 0.2882], ["Ga", 0.4958, 0.2467, 0.2908], ["Ga", 0.7482, 0.0042, 0.2907], ["Ga", 0.508, 0.7524, 0.2908], ["Ga", 0.7444, 0.5023, 0.2901], ["P", 0.125, 0.125, 0.2525], ["As", 0.375, 0.375, 0.2525], ["P", 0.125, 0.625, 0.2525], ["As", 0.375, 0.875, 0.2525], ["P", 0.625, 0.125, 0.2525], ["As", 0.875, 0.375, 0.2525], ["P", 0.625, 0.625, 0.2525], ["As", 0.875, 0.875, 0.2525], ["Ga", 0.0044, 0.0, 0.2165], ["Ga", 0.2456, 0.25, 0.2165], ["Ga", 0.0044, 0.5, 0.2165], ["Ga", 0.2456, 0.75, 0.2165], ["Ga", 0.5044, 0.0, 0.2165], ["Ga", 0.7456, 0.25, 0.2165], ["Ga", 0.5044, 0.5, 0.2165], ["Ga", 0.7456, 0.75, 0.2165], ["P", 0.125, 0.375, 0.1804], ["As", 0.375, 0.125, 0.1804], ["P", 0.125, 0.875, 0.1804], ["As", 0.375, 0.625, 0.1804], ["P", 0.625, 0.375, 0.1804], ["As", 0.875, 0.125, 0.1804], ["P", 0.625, 0.875, 0.1804], ["As", 0.875, 0.625, 0.1804], ["Ga", 0.0044, 0.25, 0.1443], ["Ga", 0.2456, 0.0, 0.1443], ["Ga", 0.0044, 0.75, 0.1443], ["Ga", 0.2456, 0.5, 0.1443], ["Ga", 0.5044, 0.25, 0.1443], ["Ga", 0.7456, 0.0, 0.1443], ["Ga", 0.5044, 0.75, 0.1443], ["Ga", 0.7456, 0.5, 0.1443], ["P", 0.125, 0.125, 0.1082], ["As", 0.375, 0.375, 0.1082], ["P", 0.125, 0.625, 0.1082], ["As", 0.375, 0.875, 0.1082], ["P", 0.625, 0.125, 0.1082], ["As", 0.875, 0.375, 0.1082], ["P", 0.625, 0.625, 0.1082], ["As", 0.875, 0.875, 0.1082], ["Ga", 0.0021, 0.0024, 0.0715], ["Ga", 0.2448, 0.2526, 0.0725], ["Ga", 0.0013, 0.5054, 0.0738], ["Ga", 0.25, 0.7459, 0.0726], ["Ga", 0.5038, 0.003, 0.0736], ["Ga", 0.7504, 0.2456, 0.0702], ["Ga", 0.5076, 0.4959, 0.0709], ["Ga", 0.7447, 0.7516, 0.0722], ["P", 0.1298, 0.3906, 0.0397], ["As", 0.3709, 0.1225, 0.0383], ["P", 0.1243, 0.8709, 0.0385], ["As", 0.3873, 0.6313, 0.0356], ["P", 0.6223, 0.3654, 0.0343], ["As", 0.891, 0.1317, 0.0325], ["P", 0.6322, 0.8878, 0.0386], ["As", 0.8697, 0.6219, 0.0365], ["Ga", 0.0088, 0.2894, 0.9996], ["Ga", 0.2674, 0.9727, 0.0043], ["Ga", 0.016, 0.7353, 0.0044], ["Ga", 0.2358, 0.5259, 0.0033], ["Ga", 0.5124, 0.2178, 0.9993], ["Ga", 0.7353, 0.0234, 0.0002], ["Ga", 0.4937, 0.7914, 0.0033], ["Ga", 0.7738, 0.462, 0.0017], ["O", 0.4031, 0.1107, 0.5104], ["O", 0.3625, 0.6766, 0.7216], ["O", 0.9527, 0.2597, 0.4899], ["O", 0.1904, 0.5052, 0.7982], ["Nb", 0.1903, 0.0325, 0.9176], ["O", 0.7278, 0.3779, 0.3989], ["O", 0.1248, 0.6289, 0.9793], ["O", 0.6344, 0.2167, 0.5132], ["O", 0.5252, 0.3413, 0.5583], ["O", 0.092, 0.5517, 0.8978], ["O", 0.3634, 0.8614, 0.9863], ["O", 0.2373, 0.5491, 0.5685], ["Nb", 0.3942, 0.5437, 0.8938], ["O", 0.1828, 0.8343, 0.9218], ["Nb", 0.462, 0.7691, 0.4077], ["O", 0.4331, 0.4644, 0.4039], ["Nb", 0.1662, 0.5161, 0.6108], ["O", 0.8129, 0.3942, 0.5407], ["O", 0.7743, 0.6587, 0.4033], ["Nb", 0.1221, 0.5494, 0.8459], ["O", 0.1731, 0.3612, 0.6285], ["Nb", 0.9176, 0.4067, 0.5834], ["O", 0.4767, 0.7998, 0.6594], ["O", 0.323, 0.303, 0.6893], ["Nb", 0.8512, 0.7317, 0.8647], ["O", 0.7107, 0.5506, 0.9658], ["O", 0.5826, 0.7576, 0.964], ["O", 0.6287, 0.5084, 0.452], ["O", 0.3679, 0.0249, 0.6574], ["O", 0.8091, 0.8323, 0.8238], ["O", 0.9939, 0.5307, 0.6121], ["O", 0.3847, 0.9895, 0.7903], ["O", 0.1668, 0.5242, 0.7252], ["O", 0.4842, 0.7329, 0.8984], ["O", 0.197, 0.9573, 0.8666], ["O", 0.1132, 0.3724, 0.8459], ["O", 0.8977, 0.8901, 0.3837], ["Nb", 0.1118, 0.6802, 0.9294], ["O", 0.4044, 0.2441, 0.9628], ["O", 0.8924, 0.3801, 0.9818], ["O", 0.2908, 0.6546, 0.9209], ["Nb", 0.0013, 0.9788, 0.7579], ["O", 0.9822, 0.7557, 0.8977], ["O", 0.7404, 0.6668, 0.7675], ["Nb", 0.2253, 0.9846, 0.6874], ["O", 0.9815, 0.7784, 0.9587], ["O", 0.6559, 0.0575, 0.6513], ["O", 0.8075, 0.9492, 0.9623], ["O", 0.3157, 0.4014, 0.8972], ["Nb", 0.3664, 0.6921, 0.6733], ["O", 0.5381, 0.9163, 0.4083], ["O", 0.6971, 0.156, 0.587], ["O", 0.4833, 0.5597, 0.8513], ["O", 0.3669, 0.9663, 0.9135], ["O", 0.9602, 0.1176, 0.7724], ["O", 0.1993, 0.0365, 0.9648], ["Nb", 0.9044, 0.901, 0.9267], ["Nb", 0.2066, 0.3082, 0.8092], ["Nb", 0.7238, 0.8298, 0.7832], ["Nb", 0.4346, 0.688, 0.8211], ["Nb", 0.2712, 0.3099, 0.9429], ["Nb", 0.9538, 0.4088, 0.4996], ["O", 0.3685, 0.8423, 0.8436], ["O", 0.2396, 0.8224, 0.6785], ["O", 0.296, 0.7225, 0.7892], ["Nb", 0.4864, 0.0326, 0.7524], ["O", 0.8567, 0.4968, 0.4694], ["O", 0.5718, 0.7627, 0.808], ["O", 0.9879, 0.2666, 0.5983], ["O", 0.0332, 0.4395, 0.5485], ["Nb", 0.2383, 0.4764, 0.5204], ["O", 0.5949, 0.3004, 0.6555], ["O", 0.0133, 0.0227, 0.9176], ["O", 0.5431, 0.6662, 0.3782], ["O", 0.4439, 0.6774, 0.4483], ["O", 0.8075, 0.8889, 0.8874], ["Nb", 0.6766, 0.2858, 0.5536], ["Nb", 0.7203, 0.2073, 0.6333], ["Nb", 0.519, 0.994, 0.6758], ["O", 0.5214, 0.5109, 0.9241], ["O", 0.3501, 0.4169, 0.7461], ["Nb", 0.4956, 0.3629, 0.7755], ["O", 0.065, 0.3113, 0.69], ["O", 0.7638, 0.3633, 0.6056], ["O", 0.5319, 0.9076, 0.7179], ["O", 0.756, 0.6728, 0.9028], ["O", 0.997, 0.6539, 0.839], ["O", 0.4465, 0.558, 0.7843], ["Nb", 0.2469, 0.9709, 0.8201], ["O", 0.5677, 0.3841, 0.7281], ["O", 0.8762, 0.2013, 0.6531], ["O", 0.1326, 0.2734, 0.9673], ["O", 0.118, 0.9207, 0.7924], ["O", 0.7683, 0.5976, 0.8409], ["O", 0.2681, 0.6308, 0.8556], ["O", 0.8577, 0.8849, 0.7556], ["O", 0.4505, 0.5244, 0.673], ["O", 0.2932, 0.3261, 0.53], ["O", 0.2247, 0.1865, 0.9057], ["Nb", 0.4827, 0.3685, 0.6872], ["O", 0.1335, 0.6256, 0.38], ["Nb", 0.4498, 0.256, 0.5119], ["O", 0.1566, 0.285, 0.7614], ["O", 0.3132, 0.806, 0.3909], ["Nb", 0.0502, 0.2362, 0.6459], ["O", 0.6385, 0.405, 0.7979], ["O", 0.3684, 0.3394, 0.8124], ["O", 0.0735, 0.9915, 0.7134], ["O", 0.1144, 0.4706, 0.4875], ["O", 0.1048, 0.103, 0.379], ["Nb", 0.2938, 0.5867, 0.76], ["Nb", 0.7648, 0.527, 0.797], ["O", 0.6259, 0.1223, 0.9826], ["Nb", 0.8013, 0.5062, 0.4209], ["O", 0.3619, 0.5377, 0.4967], ["Nb", 0.1942, 0.3621, 0.7196], ["O", 0.5155, 0.1267, 0.7068], ["O", 0.902, 0.4597, 0.7907], ["O", 0.2153, 0.1409, 0.8204], ["O", 0.1326, 0.0989, 0.653], ["O", 0.6223, 0.1445, 0.3845], ["O", 0.5027, 0.1975, 0.771], ["O", 0.2907, 0.4607, 0.9634], ["O", 0.3142, 0.0181, 0.7258], ["O", 0.6272, 0.9717, 0.7753], ["Nb", 0.4705, 0.5006, 0.4494], ["O", 0.2456, 0.6141, 0.6418], ["Nb", 0.6305, 0.6401, 0.9343], ["Nb", 0.3412, 0.8208, 0.8944], ["O", 0.4455, 0.3369, 0.4694], ["O", 0.9505, 0.4717, 0.403]]}, "structure_after_r2scan": {"lattice_angstrom": [[11.115, 0.0, 0.0], [0.0, 11.115, 0.0], [0.0, 0.0, 38.512]], "sites_fractional": [["Ga", 0.9918, 0.9934, 0.3599], ["Ga", 0.2033, 0.1932, 0.3532], ["Ga", 0.0305, 0.5132, 0.3611], ["Ga", 0.219, 0.7352, 0.3564], ["Ga", 0.5587, 0.0023, 0.3677], ["Ga", 0.712, 0.255, 0.3628], ["Ga", 0.493, 0.516, 0.3605], ["Ga", 0.8043, 0.762, 0.3668], ["P", 0.125, 0.3659, 0.3252], ["As", 0.3847, 0.1067, 0.3298], ["P", 0.1184, 0.8764, 0.3221], ["As", 0.3645, 0.6246, 0.3213], ["P", 0.6115, 0.3851, 0.3243], ["As", 0.8635, 0.1368, 0.3276], ["P", 0.6443, 0.8654, 0.3275], ["As", 0.8832, 0.6189, 0.3244], ["Ga", 0.9975, 0.2465, 0.2894], ["Ga", 0.2482, 0.9991, 0.2894], ["Ga", 0.0029, 0.7476, 0.2879], ["Ga", 0.2414, 0.4931, 0.288], ["Ga", 0.4965, 0.246, 0.2906], ["Ga", 0.7467, 0.0021, 0.2905], ["Ga", 0.5088, 0.752, 0.2905], ["Ga", 0.744, 0.5012, 0.2894], ["P", 0.125, 0.125, 0.2525], ["As", 0.375, 0.375, 0.2525], ["P", 0.125, 0.625, 0.2525], ["As", 0.375, 0.875, 0.2525], ["P", 0.625, 0.125, 0.2525], ["As", 0.875, 0.375, 0.2525], ["P", 0.625, 0.625, 0.2525], ["As", 0.875, 0.875, 0.2525], ["Ga", 0.0044, 0.0, 0.2165], ["Ga", 0.2456, 0.25, 0.2165], ["Ga", 0.0044, 0.5, 0.2165], ["Ga", 0.2456, 0.75, 0.2165], ["Ga", 0.5044, 0.0, 0.2165], ["Ga", 0.7456, 0.25, 0.2165], ["Ga", 0.5044, 0.5, 0.2165], ["Ga", 0.7456, 0.75, 0.2165], ["P", 0.125, 0.375, 0.1804], ["As", 0.375, 0.125, 0.1804], ["P", 0.125, 0.875, 0.1804], ["As", 0.375, 0.625, 0.1804], ["P", 0.625, 0.375, 0.1804], ["As", 0.875, 0.125, 0.1804], ["P", 0.625, 0.875, 0.1804], ["As", 0.875, 0.625, 0.1804], ["Ga", 0.0044, 0.25, 0.1443], ["Ga", 0.2456, 0.0, 0.1443], ["Ga", 0.0044, 0.75, 0.1443], ["Ga", 0.2456, 0.5, 0.1443], ["Ga", 0.5044, 0.25, 0.1443], ["Ga", 0.7456, 0.0, 0.1443], ["Ga", 0.5044, 0.75, 0.1443], ["Ga", 0.7456, 0.5, 0.1443], ["P", 0.125, 0.125, 0.1082], ["As", 0.375, 0.375, 0.1082], ["P", 0.125, 0.625, 0.1082], ["As", 0.375, 0.875, 0.1082], ["P", 0.625, 0.125, 0.1082], ["As", 0.875, 0.375, 0.1082], ["P", 0.625, 0.625, 0.1082], ["As", 0.875, 0.875, 0.1082], ["Ga", 0.0054, 0.0007, 0.071], ["Ga", 0.245, 0.2502, 0.072], ["Ga", 0.0011, 0.5063, 0.0731], ["Ga", 0.2484, 0.7455, 0.0717], ["Ga", 0.5014, 0.0046, 0.0738], ["Ga", 0.7485, 0.2452, 0.0706], ["Ga", 0.5071, 0.4981, 0.0704], ["Ga", 0.7426, 0.7515, 0.072], ["P", 0.1314, 0.3902, 0.0383], ["As", 0.3687, 0.1156, 0.0356], ["P", 0.1296, 0.8708, 0.0341], ["As", 0.3782, 0.6277, 0.0318], ["P", 0.6199, 0.3648, 0.0337], ["As", 0.8855, 0.1251, 0.0322], ["P", 0.6247, 0.8882, 0.0379], ["As", 0.863, 0.6181, 0.035], ["Ga", 0.0033, 0.2821, 0.002], ["Ga", 0.2719, 0.9695, 0.997], ["Ga", 0.0086, 0.7332, 0.0042], ["Ga", 0.2306, 0.5169, 0.9969], ["Ga", 0.5102, 0.2195, 0.9985], ["Ga", 0.7245, 0.0237, 0.9995], ["Ga", 0.4921, 0.7844, 0.002], ["Ga", 0.7735, 0.4528, 0.9999], ["O", 0.4112, 0.0676, 0.4837], ["O", 0.3477, 0.6655, 0.7274], ["O", 0.9463, 0.2166, 0.4844], ["O", 0.1541, 0.5098, 0.7977], ["Nb", 0.1658, 0.0313, 0.9125], ["O", 0.7313, 0.371, 0.3971], ["O", 0.1188, 0.6308, 0.9774], ["O", 0.6153, 0.1774, 0.5215], ["O", 0.5514, 0.3639, 0.5631], ["O", 0.0867, 0.5498, 0.8996], ["O", 0.3801, 0.8614, 0.9699], ["O", 0.2494, 0.4874, 0.5698], ["Nb", 0.3612, 0.5214, 0.901], ["O", 0.1741, 0.842, 0.9259], ["Nb", 0.4624, 0.7638, 0.4098], ["O", 0.4403, 0.4591, 0.4036], ["Nb", 0.1824, 0.4821, 0.6135], ["O", 0.8243, 0.349, 0.5402], ["O", 0.7809, 0.6465, 0.4027], ["Nb", 0.1025, 0.5239, 0.8483], ["O", 0.1835, 0.3298, 0.6317], ["Nb", 0.9325, 0.3672, 0.5822], ["O", 0.4731, 0.7849, 0.6685], ["O", 0.3196, 0.3036, 0.6943], ["Nb", 0.8422, 0.723, 0.8646], ["O", 0.7141, 0.5145, 0.9589], ["O", 0.6077, 0.7243, 0.9726], ["O", 0.6366, 0.502, 0.451], ["O", 0.363, 0.0022, 0.6644], ["O", 0.7995, 0.8185, 0.8216], ["O", 0.011, 0.4945, 0.6088], ["O", 0.3643, 0.9653, 0.797], ["O", 0.1542, 0.5221, 0.727], ["O", 0.5116, 0.768, 0.9111], ["O", 0.1463, 0.9522, 0.8643], ["O", 0.0802, 0.3512, 0.8444], ["O", 0.8967, 0.8845, 0.3815], ["Nb", 0.0997, 0.6878, 0.9291], ["O", 0.3976, 0.2456, 0.9622], ["O", 0.8935, 0.3712, 0.9808], ["O", 0.2834, 0.6645, 0.9201], ["Nb", 0.9778, 0.9555, 0.7605], ["O", 0.9784, 0.7578, 0.8963], ["O", 0.6982, 0.6625, 0.7675], ["Nb", 0.2153, 0.9588, 0.6928], ["O", 0.9648, 0.7743, 0.9581], ["O", 0.6486, 0.0416, 0.6597], ["O", 0.7821, 0.9417, 0.9602], ["O", 0.3205, 0.3664, 0.8948], ["Nb", 0.3622, 0.6741, 0.6797], ["O", 0.5388, 0.9108, 0.408], ["O", 0.6606, 0.1427, 0.5952], ["O", 0.4786, 0.5833, 0.8654], ["O", 0.3429, 0.9893, 0.9039], ["O", 0.9531, 0.1017, 0.7724], ["O", 0.2074, 0.0464, 0.9591], ["Nb", 0.884, 0.8943, 0.9265], ["Nb", 0.1753, 0.2643, 0.8117], ["Nb", 0.697, 0.8246, 0.7849], ["Nb", 0.4169, 0.6856, 0.8315], ["Nb", 0.2579, 0.2891, 0.9414], ["Nb", 0.9581, 0.3625, 0.4971], ["O", 0.3334, 0.8141, 0.8557], ["O", 0.2297, 0.7999, 0.6805], ["O", 0.272, 0.729, 0.7965], ["Nb", 0.4669, 0.0227, 0.7615], ["O", 0.8693, 0.4636, 0.4683], ["O", 0.5486, 0.7603, 0.8131], ["O", 0.0045, 0.2317, 0.5998], ["O", 0.0444, 0.3894, 0.5455], ["Nb", 0.2445, 0.4187, 0.5205], ["O", 0.5996, 0.291, 0.6615], ["O", 0.9907, 0.0185, 0.9199], ["O", 0.5436, 0.6666, 0.3791], ["O", 0.4446, 0.6624, 0.4495], ["O", 0.797, 0.8803, 0.8845], ["Nb", 0.6724, 0.2698, 0.5586], ["Nb", 0.712, 0.1875, 0.6391], ["Nb", 0.5124, 0.9775, 0.6849], ["O", 0.4976, 0.5176, 0.9293], ["O", 0.3307, 0.4183, 0.7521], ["Nb", 0.4611, 0.356, 0.7828], ["O", 0.0644, 0.304, 0.6908], ["O", 0.7792, 0.3304, 0.6053], ["O", 0.5287, 0.896, 0.7281], ["O", 0.758, 0.6635, 0.9036], ["O", 0.9837, 0.6375, 0.8409], ["O", 0.4133, 0.5502, 0.7951], ["Nb", 0.2228, 0.918, 0.8236], ["O", 0.5491, 0.3698, 0.7361], ["O", 0.8761, 0.1802, 0.6547], ["O", 0.1278, 0.2671, 0.9692], ["O", 0.0874, 0.8887, 0.7944], ["O", 0.7517, 0.5943, 0.8406], ["O", 0.2611, 0.5751, 0.8555], ["O", 0.8225, 0.8828, 0.7545], ["O", 0.4572, 0.5142, 0.6795], ["O", 0.3163, 0.2692, 0.5252], ["O", 0.1834, 0.1903, 0.9024], ["Nb", 0.4812, 0.3575, 0.6932], ["O", 0.1324, 0.6225, 0.3774], ["Nb", 0.4565, 0.2029, 0.4995], ["O", 0.1417, 0.2743, 0.763], ["O", 0.3162, 0.7968, 0.3912], ["Nb", 0.0498, 0.2123, 0.6497], ["O", 0.6033, 0.4009, 0.8042], ["O", 0.3289, 0.3232, 0.8167], ["O", 0.0614, 0.9571, 0.7175], ["O", 0.1267, 0.4059, 0.486], ["O", 0.1041, 0.1009, 0.377], ["Nb", 0.2685, 0.5867, 0.7686], ["Nb", 0.7271, 0.5252, 0.7974], ["O", 0.6203, 0.1239, 0.9796], ["Nb", 0.8081, 0.4934, 0.4204], ["O", 0.3578, 0.4958, 0.4964], ["Nb", 0.1844, 0.3625, 0.723], ["O", 0.499, 0.1132, 0.7135], ["O", 0.8593, 0.4581, 0.7854], ["O", 0.1922, 0.1046, 0.8182], ["O", 0.1287, 0.074, 0.6586], ["O", 0.6222, 0.1395, 0.3817], ["O", 0.4669, 0.1886, 0.777], ["O", 0.2713, 0.4593, 0.9524], ["O", 0.3031, 0.991, 0.7314], ["O", 0.6085, 0.9761, 0.7848], ["Nb", 0.4782, 0.4893, 0.4495], ["O", 0.2588, 0.5889, 0.6436], ["Nb", 0.6298, 0.6254, 0.9356], ["Nb", 0.3654, 0.8335, 0.9181], ["O", 0.4688, 0.3149, 0.4645], ["O", 0.9547, 0.4605, 0.4006]]}, "definitions": "The barrier for holes is the channel's valence edge less the insulator's, and that for electrons is the insulator's conduction edge less the channel's. By our own rule, the glass's valence edge passes over one filled level for every 20 anions, which in oxides usually puts it 0.2 to 0.7 eV under the highest, and with nitrogen can put it further. Its conduction edge passes over up to as many empty levels that are spread over fewer than ten atoms.", "run_times": ["r²SCAN and HSE06 on the channel's crystal in our DFT code (8 atoms): 49 s on 16 vCPUs (AMD EPYC).", "melt, quench and vibrations of the glass with PET-MAD, 6 runs (98 atoms): 1,696 to 1,790 s each on 4 vCPUs (Intel Xeon).", "r²SCAN relaxation of the glass in our DFT code, 6 runs (98 atoms): 217 to 749 s each on 16 vCPUs (AMD EPYC, Intel Xeon).", "levels of the glass in our DFT code, once with HSE06 and twice with dielectric-dependent PBE0, 6 runs (98 atoms): 242 to 459 s each on 16 vCPUs (AMD EPYC).", "melt and quench of the insulator on the channel with PET-MAD, 10 runs (219 atoms): 1,063 to 2,668 s each on 16 vCPUs (AMD EPYC).", "r²SCAN relaxation of the stack in our DFT code, 10 runs (219 atoms): 267 to 671 s each on 16 vCPUs (AMD EPYC, Intel Xeon)."]}